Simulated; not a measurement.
{"formula": "Ca2AuZn3Al4", "space_group": "P-4m2", "property": "relaxed structure and formation energy", "method": {"name": "r²SCAN", "program": "dft", "known_error": "On alloys and other crystals with few anions or none in our tests, it missed measured formation enthalpies by 0.05 eV per atom and volumes by 1.5% on average. Its competing phases and elements may have used any of our builds. Put on one zero, their energies agreed within 0.13 meV per atom in nine of ten, but about one magnetic run in fifty ended in another state."}, "notes": ["A learned potential took the relaxation's first steps, and DFT finished it. No distortion of lower symmetry was looked for, except any that an order of spins or orbitals brings, so the crystal may be unstable against one.", "The values with spin–orbit coupling rest on a further run, with no atom moved. All the others leave it out.", "The hull is built from a list of measured and predicted phases of these elements, in the same method. Most of those were relaxed by a learned potential and then loosely by DFT, which in a few left the potential's cell as it was.", "In our tests the cohesive energies of 22 transition metals missed by 0.4 eV per atom on average, and a compound carries its elements' errors in proportion.", "The states at the Fermi level are averaged over about 0.1 eV.", "A label such as Zn1 counts that element's sites, in the structure's order.", "The formation energy is relative to fcc Ca, fcc Au, hcp Zn and fcc Al.", "Our list of phases has no other structure of this formula, so none was compared."], "structure": {"cell": {"a": 4.201, "c": 10.984}, "sites": [["Ca", "2g", 0, 0.5, 0.2496], ["Au", "1a", 0, 0, 0], ["Zn", "1b", 0.5, 0.5, 0], ["Zn", "2g", 0, 0.5, 0.6385], ["Al", "1c", 0.5, 0.5, 0.5], ["Al", "1d", 0, 0, 0.5], ["Al", "2g", 0, 0.5, 0.8662]], "relaxed_in": "r²SCAN", "before_relaxation": {"source": "a calculated one from the Alexandria database", "space_group": "P-4m2", "cell": {"a": 4.238, "c": 11.078}, "sites": [["Ca", "2g", 0, 0.5, 0.2485], ["Au", "1a", 0, 0, 0], ["Zn", "1b", 0.5, 0.5, 0], ["Zn", "2g", 0, 0.5, 0.6392], ["Al", "1c", 0.5, 0.5, 0.5], ["Al", "1d", 0, 0, 0.5], ["Al", "2g", 0, 0.5, 0.8665]]}}, "values": {"formation_energy_eV_per_atom": -0.382, "energy_above_hull_meV_per_atom": 54, "cohesive_energy_eV_per_atom": 3.02, "band_gap_eV": 0.0, "states_at_fermi_level_per_eV_per_atom": 0.35, "unenhanced_sommerfeld_coefficient_mJ_per_K2_per_mol_of_atoms": 0.82, "density_g_per_cm3": 4.98, "volume_Å3_per_atom": 19.39, "magnetic_order": "none", "formation_energy_with_spin_orbit_eV_per_atom": -0.389, "band_gap_with_spin_orbit_eV": 0.0, "states_at_fermi_level_with_spin_orbit_per_eV_per_atom": 0.35, "dimensions_of_bonding": 3, "is_polar": false, "nearest_neighbours_Å": {"Zn–Al": 2.5, "Au–Al": 2.56, "Ca–Zn": 3.21}, "neighbours": {"Ca": "6 Zn (4 at 3.21 and 2 at 3.45 Å), 8 Al (4 at 3.23 and 4 at 3.46 Å) and 2 Au at 3.45 Å", "Au": "4 Al at 2.56 Å, 4 Zn at 2.97 Å and 4 Ca at 3.45 Å [distorted cuboctahedron]", "Zn1": "4 Al at 2.56 Å, 4 Au at 2.97 Å and 4 Ca at 3.45 Å [distorted cuboctahedron]", "Zn2": "5 Al (1 at 2.50 and 4 at 2.59 Å) and 4 Ca at 3.21 Å", "Al1 and Al2": "4 Zn at 2.59 Å, 4 Al at 2.97 Å and 4 Ca at 3.46 Å [distorted cuboctahedron]", "Al3": "3 Zn (1 at 2.50 and 2 at 2.56 Å), 2 Au at 2.56 Å and 4 Ca at 3.23 Å"}, "lowest_mixture_of_other_formulas": [{"formula": "CaZn2Al2", "space_group": "I4/mmm", "share_of_atoms": 0.664, "formation_energy_eV_per_atom": -0.338, "structure_is_from": "the Materials Project"}, {"formula": "Ca2Au3Al4", "space_group": "Pnma", "share_of_atoms": 0.271, "formation_energy_eV_per_atom": -0.687, "structure_is_by_analogy": true}, {"formula": "Ca4Zn51", "space_group": "R-3", "share_of_atoms": 0.037, "formation_energy_eV_per_atom": -0.196, "structure_is_from": "the Materials Project"}, {"formula": "Ca4Au9Al13", "space_group": "P-6m2", "share_of_atoms": 0.028, "formation_energy_eV_per_atom": -0.639, "structure_is_by_analogy": true}], "energy_above_that_mixture_meV_per_atom": 54}, "notes_on_the_results": {"notes": ["No lower state came from starting with parallel spins."]}, "run_times": {"relaxation_and_ground_state": ["The learned potential PET-MAD, first guess at the structure, which DFT may not use (10 atoms): 16 s on 4 vCPUs (AMD EPYC).", "r²SCAN single point, 5 runs (10 atoms): from 9 s (196 k-points, light settings) to 19 s (432 k-points) on 4 vCPUs (AMD EPYC), summing to 71 s.", "r²SCAN relaxation (10 atoms, 196 k-points, 5 steps): 20 s on 4 vCPUs (AMD EPYC).", "r²SCAN relaxation (10 atoms, 432 k-points, 4 steps): 15 s on 16 vCPUs (AMD EPYC).", "r²SCAN single point with band energies (10 atoms, 256 k-points, bands at 115 k-points): 11 s on 16 vCPUs (AMD EPYC).", "r²SCAN single point with density of states (10 atoms, 147 k-points, 1,176-point k-mesh for the density of states): 7 s on 16 vCPUs (AMD EPYC).", "r²SCAN+SOC single point with density of states (10 atoms, 147 k-points, 1,176-point k-mesh for the density of states): 27 s on 16 vCPUs (AMD EPYC).", "Together these used 23 vCPU-minutes."]}}